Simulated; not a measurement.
{"material": "amorphous Si₀.₇Hf₀.₃O₂ on Si", "family": "amorphous insulators on silicon, germanium and other cubic channels", "design": {"channel": "Si", "host": "Si", "guest": "Hf", "share": 0.3, "nitrogen": 0}, "what": "one periodic stack of amorphous Si₀.₇Hf₀.₃O₂ and Si(001), with two interfaces", "formula": "Hf12O96Si116", "method": "A stack is periodic, with two abrupt interfaces on Si(001), and has no native oxide, interlayer, hydrogen or fixed charge. The insulator has just enough extra anions to take the electrons of the faces' cut bonds. The insulator was melted and quenched between the faces by the learned potential PET-MAD, with every mass set to 25 u, under restraints that keep the channel whole, its back bonds free of anions, the anions apart and the film unpolarised. Then r²SCAN relaxed it for up to about eight steps at one k-point, with the channel's inner planes held, and lined up the two sides by the potentials at their atoms. The insulator's edges are medians over 6 cells of the glass alone, which PET-MAD quenched and r²SCAN relaxed. They are from PBE0 with 1/ε∞ of exact exchange, in one snapshot of PET-MAD's zero-point and 300 K vibrations. The channel's edges are HSE06's at r²SCAN's lattice, with the valence edge raised as spin–orbit coupling raises r²SCAN's. The code is our DFT code, but for the channel's lattice and spin–orbit shift and the glass's ε∞, which are VASP's.", "check_against_measurements": {"summary": "This method failed its check, against internal photoemission from one group on 12 channels and photoemission from seven groups on silicon. Between channels, a change in the insulator's conduction edge over the channel's valence edge was 0.68 eV off (root mean square), where 0.5 was allowed and predicting no change gives 0.70. A change of insulator was 0.69 eV off for electrons, against 0.64, and 0.87 for holes, against 0.92. Without silica, both were about twice as far off as predicting no change. Against internal photoemission, the conduction edges of insulators other than silica lay 0.5 eV too low on silicon, on average, and 0.5 eV too high on germanium. Barriers for holes were 0.7 eV too high on average, and Al₂O₃'s and HfO₂'s on silicon 0.9 to 2.3 eV too high. Nine of the alloy channels weren't compared, SiGe among them. The channel's gap, which the barrier for electrons subtracts, is unchecked, as are the density, the permittivity and the bonds.", "properties": {}}, "caveats": ["The potential feels no long-range field, and it sets where the ions near the interface end up, and so the interface's dipole. Melting eight pairs again in r²SCAN moved their mean barriers by up to 0.7 eV, and the standard errors leave that out.", "A stack has a gap if r²SCAN gives it over 0.3 eV at its one k-point. The others are averaged in, and the mean is unsound if they are the majority.", "By our own rule, a cell is partly crystallised if its cations' strongest Bragg peak is over half a perfect crystal's. Glassy ones have 0.15 to 0.4 of it, and some lie between.", "The hybrid's gaps of these glasses can miss those of real films by about 2 eV either way. Silica's is 9.9 eV against a measured 8.9 (Afanas'ev and Stesmans, 2000)."], "against_photoemission": "This very pair wasn't compared. In the check's Si₀.₆Hf₀.₄O₂ on Si, the insulator's conduction edge over the channel's valence edge is 0.28 eV above one group's measured value, and the barrier for holes is 1.22 eV above one group's measured value. This design may miss by another amount.", "this_stack": {"electron_barrier_ev": 3.512, "hole_barrier_ev": 3.816, "r2scan_gap_at_one_k_point_ev": 0.618}, "mean_of_all_stacks": {"electron_barrier_ev": 2.41, "hole_barrier_ev": 4.919, "percent_with_a_gap": 90.0}, "partly_crystallised": false, "strongest_bragg_peak_of_the_cations": 0.219, "mean_atom_of_the_channel_faces": {"bonds_to_insulator_anions": 1.938, "bonds_to_insulator_cations": 0.0, "bonds_along_the_face": 0.0, "share_with_under_four_bonds": 0.062}, "largest_force_left_ev_angstrom": 0.098, "quench_ps": 13.8, "structure_from_learned_potential": {"lattice_angstrom": [[10.88, 0.0, 0.0], [0.0, 10.88, 0.0], [0.0, 0.0, 31.942]], "sites_fractional": [["Si", 0.9877, 0.9732, 0.4231], ["Si", 0.2522, 0.2698, 0.4253], ["Si", 0.9884, 0.4797, 0.4261], ["Si", 0.2863, 0.7678, 0.4287], ["Si", 0.4685, 0.9964, 0.4211], ["Si", 0.777, 0.2785, 0.4244], ["Si", 0.4606, 0.4776, 0.4273], ["Si", 0.7773, 0.781, 0.4158], ["Si", 0.1213, 0.3776, 0.3806], ["Si", 0.3584, 0.1297, 0.3804], ["Si", 0.1294, 0.8618, 0.3848], ["Si", 0.3746, 0.6242, 0.3823], ["Si", 0.6205, 0.3791, 0.3868], ["Si", 0.8812, 0.1272, 0.3846], ["Si", 0.6194, 0.8847, 0.3832], ["Si", 0.8767, 0.6196, 0.3836], ["Si", 0.001, 0.2484, 0.3397], ["Si", 0.2429, 0.9952, 0.34], ["Si", 0.0013, 0.7463, 0.3408], ["Si", 0.2482, 0.5027, 0.3398], ["Si", 0.4996, 0.2507, 0.3418], ["Si", 0.7532, 0.0051, 0.3412], ["Si", 0.5022, 0.7493, 0.3408], ["Si", 0.7442, 0.5, 0.3416], ["Si", 0.125, 0.125, 0.298], ["Si", 0.375, 0.375, 0.298], ["Si", 0.125, 0.625, 0.298], ["Si", 0.375, 0.875, 0.298], ["Si", 0.625, 0.125, 0.298], ["Si", 0.875, 0.375, 0.298], ["Si", 0.625, 0.625, 0.298], ["Si", 0.875, 0.875, 0.298], ["Si", 0.0, 0.0, 0.2555], ["Si", 0.25, 0.25, 0.2555], ["Si", 0.0, 0.5, 0.2555], ["Si", 0.25, 0.75, 0.2555], ["Si", 0.5, 0.0, 0.2555], ["Si", 0.75, 0.25, 0.2555], ["Si", 0.5, 0.5, 0.2555], ["Si", 0.75, 0.75, 0.2555], ["Si", 0.125, 0.375, 0.2129], ["Si", 0.375, 0.125, 0.2129], ["Si", 0.125, 0.875, 0.2129], ["Si", 0.375, 0.625, 0.2129], ["Si", 0.625, 0.375, 0.2129], ["Si", 0.875, 0.125, 0.2129], ["Si", 0.625, 0.875, 0.2129], ["Si", 0.875, 0.625, 0.2129], ["Si", 0.0, 0.25, 0.1703], ["Si", 0.25, 0.0, 0.1703], ["Si", 0.0, 0.75, 0.1703], ["Si", 0.25, 0.5, 0.1703], ["Si", 0.5, 0.25, 0.1703], ["Si", 0.75, 0.0, 0.1703], ["Si", 0.5, 0.75, 0.1703], ["Si", 0.75, 0.5, 0.1703], ["Si", 0.125, 0.125, 0.1277], ["Si", 0.375, 0.375, 0.1277], ["Si", 0.125, 0.625, 0.1277], ["Si", 0.375, 0.875, 0.1277], ["Si", 0.625, 0.125, 0.1277], ["Si", 0.875, 0.375, 0.1277], ["Si", 0.625, 0.625, 0.1277], ["Si", 0.875, 0.875, 0.1277], ["Si", 0.9996, 0.9967, 0.0851], ["Si", 0.2529, 0.2511, 0.0824], ["Si", 0.0005, 0.4983, 0.0841], ["Si", 0.2547, 0.7506, 0.0845], ["Si", 0.4961, 0.9981, 0.0836], ["Si", 0.7498, 0.2519, 0.0857], ["Si", 0.4968, 0.5002, 0.0845], ["Si", 0.7547, 0.7486, 0.0832], ["Si", 0.1288, 0.382, 0.0392], ["Si", 0.371, 0.1188, 0.038], ["Si", 0.1325, 0.8779, 0.0426], ["Si", 0.3775, 0.6269, 0.0398], ["Si", 0.623, 0.3745, 0.0432], ["Si", 0.8702, 0.1218, 0.0441], ["Si", 0.6263, 0.8751, 0.0415], ["Si", 0.8771, 0.6166, 0.039], ["Si", 0.012, 0.2316, 0.0045], ["Si", 0.2166, 0.0233, 0.9921], ["Si", 0.0247, 0.7356, 0.0027], ["Si", 0.2319, 0.5317, 0.9941], ["Si", 0.5164, 0.2341, 0.0004], ["Si", 0.7205, 0.0279, 0.9994], ["Si", 0.5302, 0.7271, 0.9985], ["Si", 0.7246, 0.51, 0.9968], ["O", 0.285, 0.5083, 0.9464], ["Si", 0.8032, 0.3781, 0.6011], ["O", 0.2788, 0.6113, 0.6188], ["O", 0.6216, 0.8855, 0.5741], ["O", 0.1584, 0.9767, 0.6759], ["O", 0.6692, 0.3529, 0.5814], ["Hf", 0.8191, 0.4109, 0.7101], ["Si", 0.1918, 0.1266, 0.5784], ["O", 0.8083, 0.3714, 0.651], ["O", 0.755, 0.747, 0.8244], ["O", 0.6597, 0.0597, 0.7519], ["O", 0.2053, 0.0682, 0.5305], ["O", 0.8416, 0.5115, 0.5842], ["O", 0.3056, 0.5384, 0.5305], ["Si", 0.7721, 0.6009, 0.8162], ["O", 0.0348, 0.3645, 0.8379], ["Si", 0.6775, 0.0195, 0.5653], ["O", 0.1281, 0.5698, 0.8651], ["O", 0.7592, 0.4373, 0.9535], ["O", 0.4448, 0.8463, 0.7602], ["O", 0.8942, 0.2761, 0.5814], ["Hf", 0.4229, 0.684, 0.6522], ["Si", 0.1086, 0.1164, 0.4959], ["O", 0.6668, 0.0366, 0.5147], ["O", 0.1146, 0.1335, 0.9891], ["O", 0.2875, 0.0446, 0.8608], ["O", 0.0561, 0.6779, 0.6414], ["O", 0.4721, 0.3884, 0.7967], ["O", 0.5385, 0.6797, 0.6053], ["O", 0.0524, 0.0922, 0.5933], ["O", 0.5391, 0.2463, 0.5213], ["O", 0.2122, 0.3068, 0.8934], ["O", 0.3349, 0.655, 0.7203], ["O", 0.8016, 0.5781, 0.7671], ["Hf", 0.8688, 0.1136, 0.8624], ["O", 0.3094, 0.3963, 0.7429], ["Hf", 0.4634, 0.5075, 0.7218], ["O", 0.4277, 0.4957, 0.8687], ["O", 0.2893, 0.0639, 0.6103], ["O", 0.7495, 0.9734, 0.8594], ["Si", 0.392, 0.6289, 0.5039], ["O", 0.276, 0.701, 0.4759], ["Si", 0.1447, 0.6516, 0.6024], ["O", 0.5902, 0.7859, 0.8804], ["O", 0.1747, 0.2192, 0.4654], ["O", 0.0686, 0.0073, 0.4638], ["O", 0.1119, 0.5199, 0.5767], ["O", 0.3616, 0.3677, 0.4377], ["Si", 0.5844, 0.7442, 0.5633], ["O", 0.715, 0.22, 0.4655], ["O", 0.3586, 0.8527, 0.6438], ["O", 0.8226, 0.0427, 0.5743], ["O", 0.6449, 0.4809, 0.72], ["O", 0.8425, 0.1411, 0.8032], ["Si", 0.2108, 0.0548, 0.7165], ["O", 0.2324, 0.9788, 0.9451], ["O", 0.4043, 0.1817, 0.7615], ["Hf", 0.3788, 0.358, 0.9084], ["Si", 0.1314, 0.8722, 0.7835], ["Hf", 0.2805, 0.4156, 0.5987], ["O", 0.3537, 0.0508, 0.6953], ["O", 0.8963, 0.0407, 0.7294], ["Hf", 0.2133, 0.6633, 0.9081], ["O", 0.4521, 0.3094, 0.9629], ["O", 0.4815, 0.5574, 0.4702], ["Si", 0.9341, 0.141, 0.5677], ["Si", 0.8782, 0.8902, 0.9338], ["O", 0.4401, 0.6167, 0.79], ["Si", 0.9079, 0.8943, 0.7231], ["Hf", 0.7165, 0.6742, 0.7214], ["Si", 0.2945, 0.9808, 0.6525], ["O", 0.8591, 0.7437, 0.6019], ["O", 0.8864, 0.5514, 0.8423], ["Hf", 0.4917, 0.0229, 0.7669], ["O", 0.4263, 0.4917, 0.6645], ["Si", 0.004, 0.4892, 0.8635], ["O", 0.1947, 0.373, 0.6503], ["Si", 0.8372, 0.6458, 0.5634], ["Si", 0.5557, 0.2628, 0.5728], ["Si", 0.1418, 0.2669, 0.8511], ["Si", 0.473, 0.8312, 0.9074], ["Si", 0.4955, 0.5145, 0.8245], ["O", 0.9501, 0.8216, 0.9707], ["O", 0.4759, 0.9795, 0.9062], ["O", 0.4365, 0.3247, 0.5918], ["O", 0.7779, 0.8346, 0.7366], ["O", 0.9232, 0.857, 0.6736], ["O", 0.2417, 0.2785, 0.8129], ["O", 0.9627, 0.4561, 0.9111], ["O", 0.7039, 0.6776, 0.543], ["O", 0.7898, 0.2538, 0.7337], ["O", 0.3806, 0.8831, 0.4367], ["O", 0.8212, 0.7873, 0.9032], ["Hf", 0.1153, 0.609, 0.5205], ["O", 0.6279, 0.6196, 0.9838], ["O", 0.1047, 0.7971, 0.9062], ["O", 0.8339, 0.6322, 0.6766], ["O", 0.9807, 0.1567, 0.5184], ["O", 0.4525, 0.2153, 0.8802], ["O", 0.8803, 0.3802, 0.4386], ["O", 0.2103, 0.9839, 0.7607], ["O", 0.875, 0.8769, 0.4359], ["O", 0.0621, 0.1421, 0.8596], ["O", 0.9381, 0.651, 0.5266], ["O", 0.4754, 0.7301, 0.5274], ["Si", 0.865, 0.3575, 0.9295], ["O", 0.2285, 0.7573, 0.7863], ["O", 0.3526, 0.7636, 0.8882], ["Si", 0.3547, 0.3039, 0.7819], ["O", 0.9558, 0.9953, 0.9084], ["Si", 0.7952, 0.1214, 0.7558], ["O", 0.2031, 0.272, 0.5712], ["O", 0.5932, 0.1234, 0.5882], ["O", 0.1476, 0.1868, 0.7202], ["O", 0.1491, 0.744, 0.5627], ["O", 0.1304, 0.644, 0.9778], ["Si", 0.6064, 0.1505, 0.4907], ["Hf", 0.1539, 0.3608, 0.7078], ["Hf", 0.1399, 0.9684, 0.8864], ["O", 0.0211, 0.8397, 0.7506], ["O", 0.768, 0.9683, 0.9558], ["O", 0.9977, 0.4335, 0.7193], ["O", 0.5122, 0.0898, 0.4573], ["O", 0.8165, 0.2621, 0.8943], ["O", 0.4768, 0.7877, 0.9561], ["O", 0.6226, 0.1351, 0.9852], ["O", 0.0845, 0.9078, 0.8288], ["Si", 0.7266, 0.8287, 0.8659], ["O", 0.0682, 0.5354, 0.4633], ["O", 0.9389, 0.2793, 0.9639], ["Si", 0.9173, 0.729, 0.6485], ["Si", 0.4306, 0.0716, 0.8689], ["Si", 0.3588, 0.7274, 0.7646], ["O", 0.6418, 0.5343, 0.8283], ["O", 0.5499, 0.6856, 0.6992], ["O", 0.5044, 0.0354, 0.8265]]}, "structure_after_r2scan": {"lattice_angstrom": [[10.88, 0.0, 0.0], [0.0, 10.88, 0.0], [0.0, 0.0, 31.942]], "sites_fractional": [["Si", 0.9893, 0.9729, 0.4239], ["Si", 0.2556, 0.2675, 0.4265], ["Si", 0.9895, 0.4782, 0.4275], ["Si", 0.2881, 0.7659, 0.4295], ["Si", 0.4691, 0.9917, 0.4214], ["Si", 0.778, 0.2796, 0.4255], ["Si", 0.462, 0.4753, 0.428], ["Si", 0.7827, 0.7856, 0.4129], ["Si", 0.1225, 0.3756, 0.3824], ["Si", 0.3601, 0.1277, 0.3813], ["Si", 0.1305, 0.8612, 0.3856], ["Si", 0.3745, 0.6216, 0.3832], ["Si", 0.6217, 0.3781, 0.3873], ["Si", 0.8817, 0.1278, 0.3858], ["Si", 0.6178, 0.8832, 0.3824], ["Si", 0.8784, 0.6172, 0.384], ["Si", 0.0016, 0.2485, 0.3402], ["Si", 0.2436, 0.9951, 0.3403], ["Si", 0.002, 0.7472, 0.3409], ["Si", 0.2473, 0.5011, 0.3402], ["Si", 0.4997, 0.2501, 0.342], ["Si", 0.7548, 0.0055, 0.3413], ["Si", 0.5005, 0.7471, 0.3406], ["Si", 0.7442, 0.4993, 0.3415], ["Si", 0.125, 0.125, 0.298], ["Si", 0.375, 0.375, 0.298], ["Si", 0.125, 0.625, 0.298], ["Si", 0.375, 0.875, 0.298], ["Si", 0.625, 0.125, 0.298], ["Si", 0.875, 0.375, 0.298], ["Si", 0.625, 0.625, 0.298], ["Si", 0.875, 0.875, 0.298], ["Si", 0.0, 0.0, 0.2555], ["Si", 0.25, 0.25, 0.2555], ["Si", 0.0, 0.5, 0.2555], ["Si", 0.25, 0.75, 0.2555], ["Si", 0.5, 0.0, 0.2555], ["Si", 0.75, 0.25, 0.2555], ["Si", 0.5, 0.5, 0.2555], ["Si", 0.75, 0.75, 0.2555], ["Si", 0.125, 0.375, 0.2129], ["Si", 0.375, 0.125, 0.2129], ["Si", 0.125, 0.875, 0.2129], ["Si", 0.375, 0.625, 0.2129], ["Si", 0.625, 0.375, 0.2129], ["Si", 0.875, 0.125, 0.2129], ["Si", 0.625, 0.875, 0.2129], ["Si", 0.875, 0.625, 0.2129], ["Si", 0.0, 0.25, 0.1703], ["Si", 0.25, 0.0, 0.1703], ["Si", 0.0, 0.75, 0.1703], ["Si", 0.25, 0.5, 0.1703], ["Si", 0.5, 0.25, 0.1703], ["Si", 0.75, 0.0, 0.1703], ["Si", 0.5, 0.75, 0.1703], ["Si", 0.75, 0.5, 0.1703], ["Si", 0.125, 0.125, 0.1277], ["Si", 0.375, 0.375, 0.1277], ["Si", 0.125, 0.625, 0.1277], ["Si", 0.375, 0.875, 0.1277], ["Si", 0.625, 0.125, 0.1277], ["Si", 0.875, 0.375, 0.1277], ["Si", 0.625, 0.625, 0.1277], ["Si", 0.875, 0.875, 0.1277], ["Si", 0.9998, 0.9971, 0.0858], ["Si", 0.2521, 0.252, 0.0831], ["Si", 0.0004, 0.4992, 0.0845], ["Si", 0.2546, 0.751, 0.0854], ["Si", 0.4959, 0.9992, 0.0842], ["Si", 0.7493, 0.2525, 0.0866], ["Si", 0.4971, 0.5008, 0.0852], ["Si", 0.7548, 0.7491, 0.0839], ["Si", 0.129, 0.384, 0.0399], ["Si", 0.371, 0.1211, 0.0392], ["Si", 0.1343, 0.8799, 0.0439], ["Si", 0.378, 0.6289, 0.0409], ["Si", 0.6241, 0.3762, 0.0443], ["Si", 0.8704, 0.1232, 0.0456], ["Si", 0.6277, 0.8773, 0.0428], ["Si", 0.8774, 0.6186, 0.0398], ["Si", 0.0113, 0.2335, 0.0066], ["Si", 0.2179, 0.0259, 0.9948], ["Si", 0.0256, 0.7392, 0.0049], ["Si", 0.2326, 0.5347, 0.9961], ["Si", 0.5167, 0.2367, 0.0025], ["Si", 0.7216, 0.031, 0.0014], ["Si", 0.5308, 0.7301, 0.0006], ["Si", 0.725, 0.5126, 0.9987], ["O", 0.2872, 0.5127, 0.9485], ["Si", 0.8052, 0.3777, 0.5976], ["O", 0.2873, 0.6058, 0.6199], ["O", 0.6254, 0.889, 0.5751], ["O", 0.1626, 0.9803, 0.6787], ["O", 0.6805, 0.3509, 0.5719], ["Hf", 0.8217, 0.4095, 0.7052], ["Si", 0.1991, 0.1183, 0.5787], ["O", 0.7893, 0.3686, 0.6474], ["O", 0.757, 0.7535, 0.8276], ["O", 0.6667, 0.0661, 0.7533], ["O", 0.2082, 0.0565, 0.5315], ["O", 0.8486, 0.5128, 0.584], ["O", 0.3129, 0.5358, 0.5322], ["Si", 0.7759, 0.608, 0.8188], ["O", 0.0391, 0.3707, 0.8404], ["Si", 0.6837, 0.0226, 0.5662], ["O", 0.1289, 0.5764, 0.8683], ["O", 0.7605, 0.4401, 0.9555], ["O", 0.4497, 0.8542, 0.7621], ["O", 0.9058, 0.277, 0.5835], ["Hf", 0.4296, 0.6809, 0.6542], ["Si", 0.1138, 0.1108, 0.4969], ["O", 0.6753, 0.04, 0.5158], ["O", 0.1132, 0.1337, 0.9924], ["O", 0.2913, 0.0523, 0.863], ["O", 0.065, 0.6725, 0.6425], ["O", 0.473, 0.3984, 0.7971], ["O", 0.5465, 0.6846, 0.6077], ["O", 0.0595, 0.0916, 0.5952], ["O", 0.5305, 0.2375, 0.5207], ["O", 0.2159, 0.3102, 0.896], ["O", 0.3421, 0.6578, 0.7234], ["O", 0.8083, 0.5897, 0.7702], ["Hf", 0.8729, 0.1189, 0.8634], ["O", 0.3097, 0.402, 0.7439], ["Hf", 0.4727, 0.5122, 0.7259], ["O", 0.4327, 0.4999, 0.8708], ["O", 0.2943, 0.0583, 0.612], ["O", 0.7529, 0.9796, 0.8628], ["Si", 0.3969, 0.6272, 0.5049], ["O", 0.2789, 0.699, 0.4776], ["Si", 0.1541, 0.6481, 0.6032], ["O", 0.5947, 0.7911, 0.8845], ["O", 0.1816, 0.2136, 0.4672], ["O", 0.0686, 0.0028, 0.4653], ["O", 0.117, 0.5195, 0.5763], ["O", 0.363, 0.3665, 0.4405], ["Si", 0.5891, 0.7469, 0.5647], ["O", 0.713, 0.2243, 0.4667], ["O", 0.359, 0.8482, 0.6484], ["O", 0.8285, 0.0444, 0.5766], ["O", 0.656, 0.4838, 0.7228], ["O", 0.849, 0.1444, 0.8038], ["Si", 0.2165, 0.0607, 0.7184], ["O", 0.2364, 0.9859, 0.9473], ["O", 0.4086, 0.1885, 0.7635], ["Hf", 0.3829, 0.3619, 0.91], ["Si", 0.1367, 0.8785, 0.7855], ["Hf", 0.287, 0.4125, 0.5942], ["O", 0.3597, 0.0514, 0.6974], ["O", 0.9036, 0.042, 0.7301], ["Hf", 0.2157, 0.6695, 0.9108], ["O", 0.4531, 0.3125, 0.9649], ["O", 0.485, 0.5568, 0.4708], ["Si", 0.9415, 0.1406, 0.5693], ["Si", 0.883, 0.8971, 0.936], ["O", 0.446, 0.6277, 0.7939], ["Si", 0.9155, 0.8953, 0.7242], ["Hf", 0.7259, 0.6755, 0.7226], ["Si", 0.2982, 0.9787, 0.6551], ["O", 0.866, 0.743, 0.6039], ["O", 0.8869, 0.5567, 0.8463], ["Hf", 0.4979, 0.0302, 0.7675], ["O", 0.4362, 0.4937, 0.6693], ["Si", 0.0061, 0.4943, 0.8663], ["O", 0.2103, 0.3699, 0.6476], ["Si", 0.8432, 0.649, 0.5645], ["Si", 0.5611, 0.2637, 0.5705], ["Si", 0.1461, 0.2726, 0.8532], ["Si", 0.4753, 0.8378, 0.9099], ["Si", 0.4998, 0.5214, 0.8266], ["O", 0.9521, 0.8289, 0.9737], ["O", 0.4792, 0.9861, 0.9078], ["O", 0.45, 0.3332, 0.5923], ["O", 0.7854, 0.8365, 0.7378], ["O", 0.9338, 0.853, 0.6754], ["O", 0.2473, 0.2856, 0.8155], ["O", 0.9662, 0.4579, 0.9139], ["O", 0.7093, 0.6809, 0.5449], ["O", 0.801, 0.2568, 0.7331], ["O", 0.3832, 0.8795, 0.4393], ["O", 0.8259, 0.7931, 0.9059], ["Hf", 0.1196, 0.6136, 0.5209], ["O", 0.6277, 0.6221, 0.9861], ["O", 0.1081, 0.8038, 0.91], ["O", 0.8435, 0.6286, 0.678], ["O", 0.9882, 0.1546, 0.5202], ["O", 0.4583, 0.2208, 0.8817], ["O", 0.8812, 0.3799, 0.4412], ["O", 0.2121, 0.9936, 0.7633], ["O", 0.8751, 0.8769, 0.4372], ["O", 0.066, 0.1478, 0.8615], ["O", 0.9448, 0.6594, 0.5281], ["O", 0.4793, 0.7279, 0.5294], ["Si", 0.8664, 0.36, 0.9314], ["O", 0.2353, 0.7652, 0.7885], ["O", 0.3546, 0.771, 0.8907], ["Si", 0.3554, 0.3113, 0.7827], ["O", 0.9606, 0.0023, 0.9106], ["Si", 0.8036, 0.1253, 0.756], ["O", 0.2165, 0.2626, 0.5697], ["O", 0.6002, 0.1278, 0.589], ["O", 0.1581, 0.1951, 0.7208], ["O", 0.159, 0.7437, 0.5647], ["O", 0.1316, 0.6478, 0.9802], ["Si", 0.6076, 0.1476, 0.4906], ["Hf", 0.163, 0.3663, 0.7045], ["Hf", 0.1444, 0.9737, 0.8884], ["O", 0.0271, 0.8431, 0.753], ["O", 0.7716, 0.9741, 0.9579], ["O", 0.0011, 0.4316, 0.7122], ["O", 0.5167, 0.0801, 0.4583], ["O", 0.8186, 0.2657, 0.8958], ["O", 0.4774, 0.7947, 0.9589], ["O", 0.6227, 0.1371, 0.9877], ["O", 0.0896, 0.9115, 0.8312], ["Si", 0.7299, 0.8346, 0.869], ["O", 0.0682, 0.533, 0.4654], ["O", 0.9368, 0.2796, 0.9661], ["Si", 0.927, 0.7255, 0.6498], ["Si", 0.4351, 0.0774, 0.87], ["Si", 0.3653, 0.7343, 0.7667], ["O", 0.6463, 0.5383, 0.8304], ["O", 0.5567, 0.6871, 0.7021], ["O", 0.5077, 0.0399, 0.8275]]}, "definitions": "The barrier for holes is the channel's valence edge less the insulator's, and that for electrons is the insulator's conduction edge less the channel's. By our own rule, the glass's valence edge passes over one filled level for every 20 anions, which in oxides usually puts it 0.2 to 0.7 eV under the highest, and with nitrogen can put it further. Its conduction edge passes over up to as many empty levels that are spread over fewer than ten atoms.", "run_times": ["r²SCAN and HSE06 on the channel's crystal in our DFT code (8 atoms): 26 s on 16 vCPUs (Intel Xeon).", "melt, quench and vibrations of the glass with PET-MAD, 6 runs (111 atoms): 2,100 to 2,562 s each on 4 vCPUs (AMD EPYC).", "r²SCAN relaxation of the glass in our DFT code, 6 runs (111 atoms): 136 to 384 s each on 16 vCPUs (AMD EPYC, Intel Xeon).", "levels of the glass in our DFT code, once with HSE06 and twice with dielectric-dependent PBE0, 6 runs (111 atoms): 381 to 595 s each on 16 vCPUs (AMD EPYC, Intel Xeon).", "melt and quench of the insulator on the channel with PET-MAD, 10 runs (224 atoms): 524 to 1,527 s each on 16 vCPUs (AMD EPYC, Intel Xeon).", "r²SCAN relaxation of the stack in our DFT code, 10 runs (224 atoms): 107 to 235 s each on 16 vCPUs (AMD EPYC, Intel Xeon)."]}